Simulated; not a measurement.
{"formula": "Cu2ZnO4", "space_group": "I4_1/amd", "property": "infrared spectrum", "method": {"name": "r²SCAN, from the harmonic vibrations at Γ and the Born charges", "program": "dft", "known_error": "In our tests of r²SCAN on 200 measured infrared and Raman lines of 41 crystals, half of the frequencies were within 1.6% and nine in ten within 7%, soft ones worst, but no intensity was compared with a measurement."}, "notes": ["By symmetry, the optical modes are 2A1g + 3B1g + B2g + 4Eg, seen in Raman spectra alone; 4A2u + 6Eu, seen in infrared spectra alone; and 2A1u + A2g + 2B1u + 4B2u, seen in neither.", "Only a few kinds of bond are examined in naming a mode's motion, so it may also stretch others.", "The lines are at their harmonic, transverse frequencies. Stability away from Γ wasn't calculated. Intensities are areas, averaged over directions and for a mole of the formula as it's written. A relative one has the largest as 100, and is null where symmetry forbids the line. Brackets give the direction of the field that is absorbed. Only the main shares of the kinetic energy are given.", "The remaining notes are on the crystal's structure and ground state.", "The gap of an oxide of Zn, Cd, In or tetravalent Sn in r²SCAN is often half the real one."], "values": {"infrared_active_lines": 10, "strongest_line_cm-1": 621, "its_intensity_km_per_mol": 2127, "total_intensity_km_per_mol": 2978, "highest_polar_longitudinal_frequency_cm-1": 707, "lines": [{"frequency_cm-1": 89, "symmetry": "Eu (⊥ c)", "relative_intensity": 0, "raman_active": false, "kinetic_energy": "Cu 55%, O 24%, Zn 21%"}, {"frequency_cm-1": 133, "symmetry": "B1g", "relative_intensity": null, "raman_active": true, "kinetic_energy": "Zn 63%, O 37%"}, {"frequency_cm-1": 141, "symmetry": "Eg", "relative_intensity": null, "raman_active": true, "kinetic_energy": "Zn 82%, O 18%"}, {"frequency_cm-1": 159, "symmetry": "B2u", "relative_intensity": null, "raman_active": false, "kinetic_energy": "Cu 90%"}, {"frequency_cm-1": 161, "symmetry": "Eu (⊥ c)", "relative_intensity": 1, "raman_active": false, "kinetic_energy": "Cu 86%"}, {"frequency_cm-1": 187, "symmetry": "A2u (∥ c)", "relative_intensity": 0, "raman_active": false, "kinetic_energy": "Zn 57%, Cu 41%"}, {"frequency_cm-1": 204, "symmetry": "Eu (⊥ c)", "relative_intensity": 6, "raman_active": false, "kinetic_energy": "Cu 39%, Zn 34%, O 26%"}, {"frequency_cm-1": 255, "symmetry": "B1u", "relative_intensity": null, "raman_active": false, "kinetic_energy": "Cu 78%, O 22%"}, {"frequency_cm-1": 263, "symmetry": "Eg", "relative_intensity": null, "raman_active": true, "kinetic_energy": "O 85%, Zn 15%"}, {"frequency_cm-1": 264, "symmetry": "A1g", "relative_intensity": null, "raman_active": true, "kinetic_energy": "O 100%"}, {"frequency_cm-1": 275, "symmetry": "A1u", "relative_intensity": null, "raman_active": false, "kinetic_energy": "Cu 81%, O 19%"}, {"frequency_cm-1": 330, "symmetry": "A2u (∥ c)", "relative_intensity": 11, "raman_active": false, "kinetic_energy": "O 68%, Cu 26%"}, {"frequency_cm-1": 331, "symmetry": "B1g", "relative_intensity": null, "raman_active": true, "kinetic_energy": "O 65%, Zn 35%"}, {"frequency_cm-1": 360, "symmetry": "Eu (⊥ c)", "relative_intensity": 2, "raman_active": false, "kinetic_energy": "O 78%"}, {"frequency_cm-1": 372, "symmetry": "B2u", "relative_intensity": null, "raman_active": false, "kinetic_energy": "Cu 54%, O 46%"}, {"frequency_cm-1": 403, "symmetry": "A2u (∥ c)", "relative_intensity": 4, "raman_active": false, "kinetic_energy": "Cu 67%, O 23%"}, {"frequency_cm-1": 431, "symmetry": "B2u", "relative_intensity": null, "raman_active": false, "kinetic_energy": "O 60%, Cu 40%"}, {"frequency_cm-1": 484, "symmetry": "A2g", "relative_intensity": null, "raman_active": false, "kinetic_energy": "O 100%", "motion": "stretches Cu–O"}, {"frequency_cm-1": 484, "symmetry": "B2g", "relative_intensity": null, "raman_active": true, "kinetic_energy": "O 100%", "motion": "stretches Cu–O"}, {"frequency_cm-1": 520, "symmetry": "Eg", "relative_intensity": null, "raman_active": true, "kinetic_energy": "O 97%", "motion": "stretches Cu–O"}, {"frequency_cm-1": 596, "symmetry": "B1u", "relative_intensity": null, "raman_active": false, "kinetic_energy": "O 78%, Cu 22%", "motion": "stretches Cu–O"}, {"frequency_cm-1": 597, "symmetry": "Eg", "relative_intensity": null, "raman_active": true, "kinetic_energy": "O 100%", "motion": "stretches Cu–O"}, {"frequency_cm-1": 615, "symmetry": "A1u", "relative_intensity": null, "raman_active": false, "kinetic_energy": "O 81%, Cu 19%", "motion": "stretches Cu–O"}, {"frequency_cm-1": 621, "symmetry": "Eu (⊥ c)", "relative_intensity": 100, "raman_active": false, "kinetic_energy": "O 68%, Cu 32%", "motion": "stretches Cu–O"}, {"frequency_cm-1": 654, "symmetry": "B1g", "relative_intensity": null, "raman_active": true, "kinetic_energy": "O 98%", "motion": "stretches Cu–O"}, {"frequency_cm-1": 670, "symmetry": "A1g", "relative_intensity": null, "raman_active": true, "kinetic_energy": "O 100%", "motion": "stretches Cu–O"}, {"frequency_cm-1": 671, "symmetry": "A2u (∥ c)", "relative_intensity": 3, "raman_active": false, "kinetic_energy": "O 81%, Cu 18%", "motion": "stretches Cu–O"}, {"frequency_cm-1": 686, "symmetry": "Eu (⊥ c)", "relative_intensity": 11, "raman_active": false, "kinetic_energy": "O 73%, Cu 27%", "motion": "stretches Cu–O"}, {"frequency_cm-1": 696, "symmetry": "B2u", "relative_intensity": null, "raman_active": false, "kinetic_energy": "O 85%, Cu 15%", "motion": "stretches Cu–O"}]}, "structure": {"origin_choice": 2, "cell": {"a": 5.405, "c": 10.469}, "sites": [["Cu", "8c", 0, 0, 0], ["Zn", "4b", 0, 0.25, 0.375], ["O", "16h", 0, 0.0223, 0.7486]], "relaxed_in": "r²SCAN", "starting_structure": "a calculated one from the Materials Project"}, "ground_state": {"method": "r²SCAN", "program": "dft", "energy_above_hull_meV_per_atom": 36, "magnetic_order": "none"}, "notes_on_the_results": {"notes": ["The Born charges, as means over directions and each element's atoms, are 2.05 for Cu, 2.35 for Zn and −1.61 for O. A line's dipole needn't follow from the mean Born charges, since their principal values run from 0.96 to 4.09 for Cu and from −2.36 to −0.93 for O.", "The remaining notes are on the crystal's structure and ground state.", "The crystal lies 36 meV per atom above another structure of this formula, one from the Materials Project in space group Fd-3m."]}, "run_times": {"this_property": ["r²SCAN DFPT Γ-point phonons, permittivity and Born charges with their ground state (14 atoms, 147 k-points, further k-points of its own for the field's response): 59 s on 16 vCPUs (AMD EPYC)."]}}